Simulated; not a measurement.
{"formula": "SrSb2F12", "space_group": "P-1", "property": "point defect", "of": {"defect": "interstitial Sb"}, "method": {"name": "r²SCAN+rVV10 supercell at one k-point, searched from several starting structures in PBEsol, corrected for its size, and set against HSE06's band edges", "program": "VASP 6.6.1, with our DFT code for the band edges and the permittivity, and pydefect 0.10.1 for the correction"}, "notes": ["Charges from +5 to −1 were calculated, in a supercell of 60 atoms whose images lie 9.6 Å apart. There, at one mean-value k-point, away from Γ, VASP relaxed 25 defect structures with PBEsol, and then, with r²SCAN+rVV10, the best at each charge that the defect held. A relaxation stops, often at its first step in the second functional, once it is predicted to gain under 4 meV more in the first or 8 meV in the second, and that gain is counted. One that runs out of steps may have up to 50 meV left. The size correction (after Kumagai and Oba) uses a static permittivity of 5.1 to 7.5 by axis.", "Each charge's spin was chosen at a k-point that splits degenerate levels, and in PBEsol unless another came close there, so a higher one may be the true one. Only its likeliest places were calculated, so a lower one may have been missed. Only the nearest neighbours are listed, so longer bonds may be left out.", "The remaining notes are on the crystal's structure and ground state.", "The gap of a halide in r²SCAN+rVV10 is typically 25 to 35% too narrow, by our tests."], "caution": "Some of these results are doubtful; see the notes after them.", "structure": {"cell": {"a": 4.785, "b": 4.815, "c": 8.762, "alpha": 100.92, "beta": 91.37, "gamma": 97.77}, "sites": [["Sr", "1a", 0, 0, 0], ["Sb", "2i", 0.4113, 0.3062, 0.7246], ["F", "2i", 0.1704, 0.9541, 0.717], ["F", "2i", 0.1295, 0.4531, 0.8615], ["F", "2i", 0.2404, 0.4049, 0.555], ["F", "2i", 0.3559, 0.3358, 0.2115], ["F", "2i", 0.3041, 0.8594, 0.3832], ["F", "2i", 0.4425, 0.7946, 0.0872]], "relaxed_in": "r²SCAN+rVV10", "starting_structure": "a guess, made by putting other elements into another crystal's structure, and relaxing or resizing it with learned potentials"}, "values": {"stable_charges": null, "transition_levels": null, "formation_energy_with_fermi_level_at_valence_band_top_eV": null, "formation_energy_with_fermi_level_in_mid_gap_eV": null}, "ground_state": {"method": "r²SCAN+rVV10", "program": "our DFT code", "energy_above_hull_meV_per_atom": 0, "magnetic_order": "none"}, "notes_on_the_results": {"notes": ["The band edges are HSE06's, by our DFT code, 7.2 eV apart. Aligned by the mean electrostatic potential, HSE06's valence-band top lies 1.13 eV below r²SCAN+rVV10's, and its conduction-band bottom 0.50 eV above r²SCAN+rVV10's, whose gap is 5.61 eV with the supercell's settings. These values leave out spin–orbit coupling, which hardly changes the ground state's gap. Unless it is said below, a deep level stays put while those edges move, so its depth changes by that edge's shift.", "The defect's levels aren't settled, since at a charge of +5, +1, 0 and −1 the whole cell rearranged. Started from the same rearrangement, the perfect supercell gains nothing that matters in PBEsol, so the rearrangement is the defect's own, and reaches too far for this cell.", "The study goes on without counting those runs of the defect, so none of the numbers below is settled. That leaves no calculated state at a charge of +5, though one there may be stable. It may lie far lower, so any formation energy below may be far too high, and any charge beyond those that were calculated is a guess. As the Fermi level rises through the gap, the defect's charge goes from +3 to +1, then −1. (+3/+1) lies 3.95 eV above the valence-band top and 3.29 eV below the conduction-band bottom. It takes more than one electron at once (negative U), and there the charge +2 lies 0.12 eV higher. (+1/−1) lies 5.49 eV above the valence-band top and 1.76 eV below the conduction-band bottom. It takes more than one electron at once (negative U), and there the charge 0 lies 0.55 eV higher.", "At a charge of +3, it has 8 F at 2.14 to 2.61 Å. At a charge of +1, it has 5 F at 1.99 to 2.39 Å, and one F atom has moved 2.4 Å off its site. At a charge of −1, it has 4 F at 1.96 to 2.37 Å, and 2 F atoms have moved 1.0 to 1.2 Å off their sites.", "Formation energy, not settled: 1.47 eV with the Fermi level in mid-gap (−9.39 eV at the valence-band top and 2.24 eV at the conduction-band bottom), under the conditions of growth that favour the defect most, with a chemical potential, counted from the element at 0 K, of −2.18 eV for Sb, in equilibrium with solid SbF₃ from the Materials Project and solid SrSbF₅ from the Materials Project. Under the conditions that favour it least, it costs 7.70 eV more. Where the energy is below zero, the defect would form until it had moved the Fermi level.", "At a charge of +1 the defect can capture a hole from the valence-band top, which frees 3.83 eV. Its luminescence isn't settled, since its levels aren't, so these numbers are only for information. The atoms then rearrange, by 34.6 amu^½ Å in mass-weighted distance, and give 2.57 eV to phonons, so the emission peaks at 1.26 eV. Of that relaxation, 0.84 eV is the correction for the cell's size, mostly for the ions' polarisation beyond it. The motion and its forces are only those within the cell. An atom moves by 1.5 Å or more, so that distance is too long if a like site lies nearer. By the forces that set off that motion, the phonons' mean energy is 29 meV, and so the Huang–Rhys factor is 89. That makes the band 0.64 eV wide at half its height in the cold, and 0.90 eV at 300 K. The two states' parabolas cross 0.15 eV up, which is the classical barrier to capture without light. Any error in HSE06's gap passes into these energies. This capture is at the level (+2/+1), 3.83 eV above the valence-band top and 3.41 eV below the conduction-band bottom. That isn't among the levels above, since the state at a charge of +2 misses being stable by 0.12 eV where it comes nearest. In that state, with one unpaired electron and 57% of the atoms' spin on one Sb and one F, it has 6 F at 2.02 to 2.36 Å, and 2 F atoms have moved 0.6 to 0.7 Å off their sites.", "At a charge of +5, +1, 0 and −1 at least one starting structure didn't settle, or rearranged the whole cell, and is left out.", "These further numbers aren't settled. States at a charge of +5, +1, 0 and −1 aren't counted, since the whole cell rearranged. If they are counted, then by r²SCAN+rVV10's own states, at +5, +4, +3, +2, +1, 0 and −1, (+5/+3) lies 1.45 eV above the valence-band top, (+3/+1) lies 3.45 eV above the valence-band top, (+1/−1) lies 1.64 eV below the conduction-band bottom and the uncounted state at a charge of 0 misses being stable by 0.65 eV. The formation energy in mid-gap is then 1.12 eV, under the conditions of growth that favour the defect most.", "The remaining notes are on the crystal's structure and ground state.", "The crystal's relaxation moved far from the starting structure."], "on_the_method": {"known_error": "This sort of defect wasn't checked systematically, but donors' levels deeper than 0.1 eV were 0.4 eV from measured ones on average, and anion vacancies' 0.6 eV; formation energies were 0.5 eV off for Schottky and Frenkel pairs, nearly all in halides, and a like calculation of neutral oxygen vacancies was 0.8 eV off."}}, "run_times": {"this_property": ["Our DFT code, r²SCAN single point (15 atoms, 48 k-points): 12 s on 4 vCPUs (AMD EPYC).", "Our DFT code, r²SCAN single point (15 atoms, 216 k-points): 10 s on 16 vCPUs (AMD EPYC).", "Our DFT code, r²SCAN single point with band energies (15 atoms, 48 k-points, bands at 175 k-points): 14 s on 16 vCPUs (AMD EPYC).", "Our DFT code, r²SCAN single point with band energies (15 atoms, 48 k-points, bands at 15 k-points): 13 s on 4 vCPUs (AMD EPYC).", "Our DFT code, HSE06 single point with band energies (15 atoms, 32 k-points, bands at 3 k-points): 63 s on 16 vCPUs (AMD EPYC).", "Our DFT code, r²SCAN single point with band energies (15 atoms, 96 k-points, bands at 4 k-points): 14 s on 4 vCPUs (AMD EPYC).", "Our DFT code, r²SCAN DFPT Γ-point phonons, permittivity and Born charges with their ground state (15 atoms, 48 k-points, further k-points of its own for the field's response): 33 s on 16 vCPUs (Intel Xeon).", "pydefect, finite-size charge corrections, 36 runs: 2 to 3 s each on 4 vCPUs, summing to 78 s.", "Its runs, timed or not, include those on the perfect crystal, and any on an element, but not those behind its hull of competing phases."]}}